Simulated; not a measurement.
{"formula": "Cu2ZnSiS4", "space_group": "Pmn2_1", "property": "relaxed structure and ground state", "method": {"name": "PBEsol", "program": "dft", "in_general": "The crystal is relaxed with density functional theory in a plane-wave PAW code, using PBEsol, a GGA functional, with spin. DFT starts from a learned potential's guess (PET-MAD or PET-OMat) where that lies near the starting structure, and from the starting structure too where the guess goes far. A few collinear magnetic orders are tried wherever a moment survives, and the relaxation keeps the starting symmetry unless such an order lowers it. All this is at 0 K, for perfectly ordered crystals, without zero-point energy, spin–orbit coupling, a Hubbard U or long-range dispersion forces."}, "values": {"volume_Å3_per_atom": 17.54, "density_g_per_cm3": 4.13, "formation_energy_eV_per_atom": -0.589, "band_gap_eV": 1.36, "least_direct_gap_eV": 1.36, "magnetic_order": "none"}, "structure": {"cell": {"a": 7.272, "b": 6.353, "c": 6.074}, "sites": [["Cu", "4b", 0.248, 0.1724, 0], ["Zn", "2a", 0, 0.3477, 0.4911], ["Si", "2a", 0, 0.6703, 0.9897], ["S", "2a", 0, 0.3514, 0.8742], ["S", "2a", 0, 0.6819, 0.3439], ["S", "4b", 0.2386, 0.8363, 0.8698]], "relaxed_in": "PBEsol", "starting_structure": "a measured one from the Crystallography Open Database", "before_relaxation": {"space_group": "Pmn2_1", "cell": {"a": 7.437, "b": 6.4, "c": 6.139}, "sites": [["Cu", "4b", 0.2474, 0.1743, 0], ["Zn", "2a", 0, 0.3475, 0.496], ["Si", "2a", 0, 0.6743, 0.9921], ["S", "2a", 0, 0.3611, 0.874], ["S", "2a", 0, 0.6784, 0.3411], ["S", "4b", 0.2373, 0.8276, 0.8783]]}}, "measured": ["Measured at an unlisted temperature: a = 7.437 Å, b = 6.400 Å and c = 6.139 Å (Rosmus and Aitken, Acta Crystallographica E, 2011; COD 2229829). The relaxed volume is 4.0% smaller. In the measured cell, the relaxed fractional coordinates put every atom within 0.07 Å of its measured place."], "notes_on_the_results": {"notes": ["Relaxed Cu₂ZnSiS₄: space group Pmn2_1, 16 atoms in the primitive cell, 17.54 Å³ per atom, 4.13 g/cm³", "Neighbours: Cu has 4 S (1 at 2.25, 2 at 2.26 and 1 at 2.28 Å) [CuS₄ tetrahedron, angles 105 to 113°]. Zn has 4 S (1 at 2.30, 1 at 2.33 and 2 at 2.35 Å) [ZnS₄ tetrahedron]. Si has 4 S (1 at 2.14, 1 at 2.15 and 2 at 2.16 Å) [SiS₄ tetrahedron]. S1 has 1 Si at 2.14 Å, 2 Cu at 2.26 Å and 1 Zn at 2.33 Å. S2 has 1 Si at 2.15 Å, 2 Cu at 2.26 Å and 1 Zn at 2.30 Å. S3 has 1 Si at 2.16 Å, 2 Cu at 2.25 and 2.28 Å and 1 Zn at 2.35 Å. The shortest Cu–Zn distance is 3.56 Å, Cu–Cu 3.61 Å, Cu–Si 3.63 Å and Zn–Si 3.64 Å.", "Formation energy: −0.589 eV per atom, from fcc Cu (space group Fm-3m), hcp Zn (space group P6_3/mmc), Si (space group Fd-3m) and orthorhombic S₈ (space group Fddd).", "Magnetism: no moments survive from a start with parallel spins.", "Band gap (PBEsol): 1.36 eV, direct, at Γ."]}, "run_times": {"this_calculation": ["PBEsol single point, 2 runs (16 atoms): 12 s (36 k-points, spin-polarised) and 16 s (150 k-points) on 4 vCPUs (AMD EPYC).", "PBEsol relaxation (16 atoms, 36 k-points, 6 steps): 14 s on 4 vCPUs (AMD EPYC).", "PBEsol single point with band energies, 2 runs (16 atoms, 36 k-points): 7 s (bands at 4 k-points) and 23 s (bands at 72 k-points) on 4 vCPUs (AMD EPYC).", "Together these used 4.8 vCPU-minutes."]}}